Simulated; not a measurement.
{"formula": "LiCeP4O12", "space_group": "C2/c", "property": "infrared spectrum", "method": {"name": "r²SCAN+U (U = 1 eV on Ce), from the harmonic vibrations at Γ and the Born charges, with those charges from Berry phases, and with the electronic permittivity in HSE06", "program": "dft", "known_error": "In our tests of r²SCAN on 200 measured infrared and Raman lines of 41 crystals, half of the frequencies were within 1.6% and nine in ten within 7%, soft ones worst, but no intensity was compared with a measurement; none of those tests was on a magnet."}, "notes": ["In our tests HSE06's electronic permittivity was 5% below the measured one in MnO, and 7 to 25% below PBEsol+U's in four oxides.", "By symmetry, the optical modes are 26Ag + 28Bg, seen in Raman spectra alone; and 25Au + 26Bu, seen in infrared spectra alone.", "Only a few kinds of bond are examined in naming a mode's motion, so it may also stretch others.", "The lines are at their harmonic, transverse frequencies. Stability away from Γ wasn't calculated. Intensities are areas, averaged over directions and for a mole of the formula as it's written. A relative one has the largest as 100, and is null where symmetry forbids the line. Brackets give the direction of the field that is absorbed. Only the main shares of the kinetic energy are given.", "The remaining notes are on the crystal's structure and ground state.", "In our tests on UO₂, CeO₂ and CeF₃, the gap in r²SCAN+U was about 1 to 3 eV too narrow (against the measured gaps in Chen and Kaltsoyannis, J. Phys. Chem. C 126, 11426, 2022; Lukens et al., Chemical Science, 2023; and Itoh et al., Journal of Luminescence, 2009).", "r²SCAN+U can choose the wrong magnetic order, or give one to a crystal that really has none."], "caution": "Some of these results are doubtful; see the notes after them.", "structure": {"cell": {"a": 16.536, "b": 7.1, "c": 9.868, "beta": 126.42}, "sites": [["Li", "4e", 0, 0.1999, 0.25], ["Ce", "4e", 0, 0.6977, 0.25], ["P", "8f", 0.1386, 0.0614, 0.1647], ["P", "8f", 0.1495, 0.3363, 0.5965], ["O", "8f", 0.0653, 0.009, 0.201], ["O", "8f", 0.0752, 0.3953, 0.4175], ["O", "8f", 0.1148, 0.2237, 0.0514], ["O", "8f", 0.1307, 0.3821, 0.7227], ["O", "8f", 0.1615, 0.1129, 0.5906], ["O", "8f", 0.2433, 0.092, 0.3453]], "relaxed_in": "r²SCAN+U (U = 1 eV on Ce)", "starting_structure": "a measured one from the Crystallography Open Database"}, "values": {"infrared_active_lines": 51, "strongest_line_cm-1": 1229, "its_intensity_km_per_mol": 2817, "total_intensity_km_per_mol": 13866, "highest_polar_longitudinal_frequency_cm-1": 1332, "lines": [{"frequency_cm-1": 64, "symmetry": "Bg", "relative_intensity": null, "raman_active": true, "kinetic_energy": "Ce 55%, O 29%, P 16%"}, {"frequency_cm-1": 78, "symmetry": "Ag", "relative_intensity": null, "raman_active": true, "kinetic_energy": "O 45%, Ce 30%, P 24%"}, {"frequency_cm-1": 82, "symmetry": "Bg", "relative_intensity": null, "raman_active": true, "kinetic_energy": "O 59%, P 30%"}, {"frequency_cm-1": 92, "symmetry": "Bu (⊥ b)", "relative_intensity": 0, "raman_active": false, "kinetic_energy": "O 73%"}, {"frequency_cm-1": 103, "symmetry": "Bg", "relative_intensity": null, "raman_active": true, "kinetic_energy": "O 55%, Ce 37%"}, {"frequency_cm-1": 108, "symmetry": "Ag", "relative_intensity": null, "raman_active": true, "kinetic_energy": "O 77%, P 22%"}, {"frequency_cm-1": 115, "symmetry": "Bg", "relative_intensity": null, "raman_active": true, "kinetic_energy": "O 75%, P 15%"}, {"frequency_cm-1": 119, "symmetry": "Ag", "relative_intensity": null, "raman_active": true, "kinetic_energy": "Ce 50%, O 33%, P 16%"}, {"frequency_cm-1": 124, "symmetry": "Au (∥ b)", "relative_intensity": 2, "raman_active": false, "kinetic_energy": "O 56%, Ce 25%, P 19%"}, {"frequency_cm-1": 125, "symmetry": "Bg", "relative_intensity": null, "raman_active": true, "kinetic_energy": "O 62%, P 23%"}, {"frequency_cm-1": 128, "symmetry": "Bu (⊥ b)", "relative_intensity": 0, "raman_active": false, "kinetic_energy": "O 82%"}, {"frequency_cm-1": 144, "symmetry": "Au (∥ b)", "relative_intensity": 0, "raman_active": false, "kinetic_energy": "O 66%, P 21%"}, {"frequency_cm-1": 146, "symmetry": "Ag", "relative_intensity": null, "raman_active": true, "kinetic_energy": "O 76%, P 16%"}, {"frequency_cm-1": 146, "symmetry": "Bu (⊥ b)", "relative_intensity": 2, "raman_active": false, "kinetic_energy": "O 59%, Ce 29%"}, {"frequency_cm-1": 154, "symmetry": "Au (∥ b)", "relative_intensity": 3, "raman_active": false, "kinetic_energy": "O 58%, Ce 24%, P 17%"}, {"frequency_cm-1": 158, "symmetry": "Bu (⊥ b)", "relative_intensity": 6, "raman_active": false, "kinetic_energy": "O 44%, Ce 35%, P 21%"}, {"frequency_cm-1": 159, "symmetry": "Au (∥ b)", "relative_intensity": 0, "raman_active": false, "kinetic_energy": "O 74%, P 21%"}, {"frequency_cm-1": 164, "symmetry": "Bg", "relative_intensity": null, "raman_active": true, "kinetic_energy": "O 62%, P 23%"}, {"frequency_cm-1": 166, "symmetry": "Bu (⊥ b)", "relative_intensity": 3, "raman_active": false, "kinetic_energy": "Ce 44%, O 42%"}, {"frequency_cm-1": 173, "symmetry": "Ag", "relative_intensity": null, "raman_active": true, "kinetic_energy": "O 64%, P 33%"}, {"frequency_cm-1": 173, "symmetry": "Bg", "relative_intensity": null, "raman_active": true, "kinetic_energy": "O 50%, Ce 37%"}, {"frequency_cm-1": 185, "symmetry": "Bu (⊥ b)", "relative_intensity": 0, "raman_active": false, "kinetic_energy": "O 85%"}, {"frequency_cm-1": 192, "symmetry": "Ag", "relative_intensity": null, "raman_active": true, "kinetic_energy": "O 79%, P 16%"}, {"frequency_cm-1": 196, "symmetry": "Au (∥ b)", "relative_intensity": 0, "raman_active": false, "kinetic_energy": "O 81%, P 19%"}, {"frequency_cm-1": 199, "symmetry": "Bg", "relative_intensity": null, "raman_active": true, "kinetic_energy": "O 74%"}, {"frequency_cm-1": 209, "symmetry": "Au (∥ b)", "relative_intensity": 0, "raman_active": false, "kinetic_energy": "O 86%"}, {"frequency_cm-1": 213, "symmetry": "Ag", "relative_intensity": null, "raman_active": true, "kinetic_energy": "O 89%"}, {"frequency_cm-1": 257, "symmetry": "Bg", "relative_intensity": null, "raman_active": true, "kinetic_energy": "O 77%"}, {"frequency_cm-1": 270, "symmetry": "Bu (⊥ b)", "relative_intensity": 6, "raman_active": false, "kinetic_energy": "O 76%"}, {"frequency_cm-1": 272, "symmetry": "Ag", "relative_intensity": null, "raman_active": true, "kinetic_energy": "O 86%"}, {"frequency_cm-1": 272, "symmetry": "Au (∥ b)", "relative_intensity": 0, "raman_active": false, "kinetic_energy": "O 89%"}, {"frequency_cm-1": 303, "symmetry": "Bu (⊥ b)", "relative_intensity": 5, "raman_active": false, "kinetic_energy": "O 88%"}, {"frequency_cm-1": 304, "symmetry": "Bg", "relative_intensity": null, "raman_active": true, "kinetic_energy": "O 81%, Li 15%"}, {"frequency_cm-1": 312, "symmetry": "Bg", "relative_intensity": null, "raman_active": true, "kinetic_energy": "O 80%"}, {"frequency_cm-1": 316, "symmetry": "Ag", "relative_intensity": null, "raman_active": true, "kinetic_energy": "O 85%"}, {"frequency_cm-1": 317, "symmetry": "Au (∥ b)", "relative_intensity": 0, "raman_active": false, "kinetic_energy": "O 95%"}, {"frequency_cm-1": 329, "symmetry": "Ag", "relative_intensity": null, "raman_active": true, "kinetic_energy": "O 89%"}, {"frequency_cm-1": 330, "symmetry": "Bu (⊥ b)", "relative_intensity": 3, "raman_active": false, "kinetic_energy": "O 80%"}, {"frequency_cm-1": 330, "symmetry": "Au (∥ b)", "relative_intensity": 2, "raman_active": false, "kinetic_energy": "O 76%"}, {"frequency_cm-1": 341, "symmetry": "Bu (⊥ b)", "relative_intensity": 6, "raman_active": false, "kinetic_energy": "O 65%, Li 20%"}, {"frequency_cm-1": 353, "symmetry": "Bg", "relative_intensity": null, "raman_active": true, "kinetic_energy": "O 59%, Li 24%, P 17%"}, {"frequency_cm-1": 355, "symmetry": "Au (∥ b)", "relative_intensity": 0, "raman_active": false, "kinetic_energy": "O 79%"}, {"frequency_cm-1": 378, "symmetry": "Ag", "relative_intensity": null, "raman_active": true, "kinetic_energy": "O 79%, P 20%"}, {"frequency_cm-1": 382, "symmetry": "Au (∥ b)", "relative_intensity": 1, "raman_active": false, "kinetic_energy": "O 85%"}, {"frequency_cm-1": 391, "symmetry": "Bu (⊥ b)", "relative_intensity": 4, "raman_active": false, "kinetic_energy": "O 53%, Li 37%"}, {"frequency_cm-1": 394, "symmetry": "Bg", "relative_intensity": null, "raman_active": true, "kinetic_energy": "O 59%, Li 31%"}, {"frequency_cm-1": 396, "symmetry": "Bu (⊥ b)", "relative_intensity": 9, "raman_active": false, "kinetic_energy": "O 50%, Li 43%"}, {"frequency_cm-1": 397, "symmetry": "Ag", "relative_intensity": null, "raman_active": true, "kinetic_energy": "O 89%"}, {"frequency_cm-1": 399, "symmetry": "Bg", "relative_intensity": null, "raman_active": true, "kinetic_energy": "O 50%, Li 46%"}, {"frequency_cm-1": 412, "symmetry": "Ag", "relative_intensity": null, "raman_active": true, "kinetic_energy": "O 77%, P 16%"}, {"frequency_cm-1": 429, "symmetry": "Bu (⊥ b)", "relative_intensity": 7, "raman_active": false, "kinetic_energy": "O 75%, Li 19%"}, {"frequency_cm-1": 431, "symmetry": "Bg", "relative_intensity": null, "raman_active": true, "kinetic_energy": "O 92%"}, {"frequency_cm-1": 432, "symmetry": "Au (∥ b)", "relative_intensity": 3, "raman_active": false, "kinetic_energy": "O 73%, P 27%"}, {"frequency_cm-1": 452, "symmetry": "Bg", "relative_intensity": null, "raman_active": true, "kinetic_energy": "O 44%, Li 30%, P 26%"}, {"frequency_cm-1": 455, "symmetry": "Ag", "relative_intensity": null, "raman_active": true, "kinetic_energy": "O 53%, Li 27%, P 20%"}, {"frequency_cm-1": 456, "symmetry": "Bu (⊥ b)", "relative_intensity": 4, "raman_active": false, "kinetic_energy": "O 48%, P 27%, Li 25%"}, {"frequency_cm-1": 467, "symmetry": "Au (∥ b)", "relative_intensity": 5, "raman_active": false, "kinetic_energy": "O 64%, P 23%"}, {"frequency_cm-1": 472, "symmetry": "Ag", "relative_intensity": null, "raman_active": true, "kinetic_energy": "O 52%, P 39%"}, {"frequency_cm-1": 473, "symmetry": "Au (∥ b)", "relative_intensity": 0, "raman_active": false, "kinetic_energy": "O 49%, Li 27%, P 24%"}, {"frequency_cm-1": 494, "symmetry": "Bu (⊥ b)", "relative_intensity": 16, "raman_active": false, "kinetic_energy": "O 68%, P 29%"}, {"frequency_cm-1": 506, "symmetry": "Bg", "relative_intensity": null, "raman_active": true, "kinetic_energy": "O 60%, P 33%"}, {"frequency_cm-1": 508, "symmetry": "Bu (⊥ b)", "relative_intensity": 0, "raman_active": false, "kinetic_energy": "O 59%, P 32%"}, {"frequency_cm-1": 516, "symmetry": "Au (∥ b)", "relative_intensity": 39, "raman_active": false, "kinetic_energy": "O 51%, Li 29%, P 20%"}, {"frequency_cm-1": 520, "symmetry": "Bg", "relative_intensity": null, "raman_active": true, "kinetic_energy": "O 88%"}, {"frequency_cm-1": 527, "symmetry": "Ag", "relative_intensity": null, "raman_active": true, "kinetic_energy": "O 51%, Li 25%, P 23%"}, {"frequency_cm-1": 537, "symmetry": "Bu (⊥ b)", "relative_intensity": 5, "raman_active": false, "kinetic_energy": "O 84%"}, {"frequency_cm-1": 559, "symmetry": "Bg", "relative_intensity": null, "raman_active": true, "kinetic_energy": "O 63%, P 27%"}, {"frequency_cm-1": 567, "symmetry": "Au (∥ b)", "relative_intensity": 8, "raman_active": false, "kinetic_energy": "O 70%, P 28%"}, {"frequency_cm-1": 571, "symmetry": "Ag", "relative_intensity": null, "raman_active": true, "kinetic_energy": "O 71%, P 24%"}, {"frequency_cm-1": 589, "symmetry": "Bu (⊥ b)", "relative_intensity": 0, "raman_active": false, "kinetic_energy": "O 66%, P 30%"}, {"frequency_cm-1": 592, "symmetry": "Ag", "relative_intensity": null, "raman_active": true, "kinetic_energy": "O 81%, P 17%"}, {"frequency_cm-1": 593, "symmetry": "Bg", "relative_intensity": null, "raman_active": true, "kinetic_energy": "O 67%, P 30%"}, {"frequency_cm-1": 595, "symmetry": "Au (∥ b)", "relative_intensity": 0, "raman_active": false, "kinetic_energy": "O 79%, P 18%"}, {"frequency_cm-1": 676, "symmetry": "Au (∥ b)", "relative_intensity": 0, "raman_active": false, "kinetic_energy": "O 63%, P 36%"}, {"frequency_cm-1": 689, "symmetry": "Ag", "relative_intensity": null, "raman_active": true, "kinetic_energy": "O 64%, P 36%"}, {"frequency_cm-1": 721, "symmetry": "Bg", "relative_intensity": null, "raman_active": true, "kinetic_energy": "P 56%, O 44%"}, {"frequency_cm-1": 727, "symmetry": "Bu (⊥ b)", "relative_intensity": 4, "raman_active": false, "kinetic_energy": "P 52%, O 48%"}, {"frequency_cm-1": 745, "symmetry": "Bu (⊥ b)", "relative_intensity": 7, "raman_active": false, "kinetic_energy": "O 52%, P 47%"}, {"frequency_cm-1": 763, "symmetry": "Bg", "relative_intensity": null, "raman_active": true, "kinetic_energy": "O 58%, P 42%"}, {"frequency_cm-1": 795, "symmetry": "Ag", "relative_intensity": null, "raman_active": true, "kinetic_energy": "P 75%, O 25%", "motion": "stretches P–O"}, {"frequency_cm-1": 804, "symmetry": "Au (∥ b)", "relative_intensity": 1, "raman_active": false, "kinetic_energy": "P 72%, O 28%", "motion": "stretches P–O"}, {"frequency_cm-1": 913, "symmetry": "Ag", "relative_intensity": null, "raman_active": true, "kinetic_energy": "O 86%", "motion": "stretches P–O"}, {"frequency_cm-1": 913, "symmetry": "Au (∥ b)", "relative_intensity": 55, "raman_active": false, "kinetic_energy": "O 87%", "motion": "stretches P–O"}, {"frequency_cm-1": 999, "symmetry": "Bu (⊥ b)", "relative_intensity": 18, "raman_active": false, "kinetic_energy": "O 78%, P 22%", "motion": "stretches P–O"}, {"frequency_cm-1": 1005, "symmetry": "Bg", "relative_intensity": null, "raman_active": true, "kinetic_energy": "O 78%, P 22%", "motion": "stretches P–O"}, {"frequency_cm-1": 1024, "symmetry": "Bu (⊥ b)", "relative_intensity": 95, "raman_active": false, "kinetic_energy": "O 77%, P 23%", "motion": "stretches P–O"}, {"frequency_cm-1": 1035, "symmetry": "Bg", "relative_intensity": null, "raman_active": true, "kinetic_energy": "O 73%, P 27%", "motion": "stretches P–O"}, {"frequency_cm-1": 1063, "symmetry": "Ag", "relative_intensity": null, "raman_active": true, "kinetic_energy": "O 94%", "motion": "stretches P–O"}, {"frequency_cm-1": 1063, "symmetry": "Au (∥ b)", "relative_intensity": 2, "raman_active": false, "kinetic_energy": "O 94%", "motion": "stretches P–O"}, {"frequency_cm-1": 1071, "symmetry": "Au (∥ b)", "relative_intensity": 20, "raman_active": false, "kinetic_energy": "O 75%, P 25%", "motion": "stretches P–O"}, {"frequency_cm-1": 1072, "symmetry": "Ag", "relative_intensity": null, "raman_active": true, "kinetic_energy": "O 75%, P 24%", "motion": "stretches P–O"}, {"frequency_cm-1": 1098, "symmetry": "Bg", "relative_intensity": null, "raman_active": true, "kinetic_energy": "O 78%, P 22%", "motion": "stretches P–O"}, {"frequency_cm-1": 1103, "symmetry": "Bu (⊥ b)", "relative_intensity": 8, "raman_active": false, "kinetic_energy": "O 78%, P 22%", "motion": "stretches P–O"}, {"frequency_cm-1": 1111, "symmetry": "Bu (⊥ b)", "relative_intensity": 10, "raman_active": false, "kinetic_energy": "O 79%, P 21%", "motion": "stretches P–O"}, {"frequency_cm-1": 1120, "symmetry": "Bg", "relative_intensity": null, "raman_active": true, "kinetic_energy": "O 77%, P 23%", "motion": "stretches P–O"}, {"frequency_cm-1": 1152, "symmetry": "Au (∥ b)", "relative_intensity": 0, "raman_active": false, "kinetic_energy": "O 71%, P 29%", "motion": "stretches P–O"}, {"frequency_cm-1": 1169, "symmetry": "Ag", "relative_intensity": null, "raman_active": true, "kinetic_energy": "O 69%, P 31%", "motion": "stretches P–O"}, {"frequency_cm-1": 1212, "symmetry": "Bg", "relative_intensity": null, "raman_active": true, "kinetic_energy": "O 56%, P 44%", "motion": "stretches P–O"}, {"frequency_cm-1": 1215, "symmetry": "Bu (⊥ b)", "relative_intensity": 2, "raman_active": false, "kinetic_energy": "O 55%, P 45%", "motion": "stretches P–O"}, {"frequency_cm-1": 1222, "symmetry": "Ag", "relative_intensity": null, "raman_active": true, "kinetic_energy": "O 56%, P 44%", "motion": "stretches P–O"}, {"frequency_cm-1": 1229, "symmetry": "Bu (⊥ b)", "relative_intensity": 100, "raman_active": false, "kinetic_energy": "O 53%, P 47%", "motion": "stretches P–O"}, {"frequency_cm-1": 1234, "symmetry": "Ag", "relative_intensity": null, "raman_active": true, "kinetic_energy": "O 55%, P 45%", "motion": "stretches P–O"}, {"frequency_cm-1": 1236, "symmetry": "Au (∥ b)", "relative_intensity": 23, "raman_active": false, "kinetic_energy": "O 54%, P 45%", "motion": "stretches P–O"}, {"frequency_cm-1": 1243, "symmetry": "Bg", "relative_intensity": null, "raman_active": true, "kinetic_energy": "O 53%, P 47%", "motion": "stretches P–O"}, {"frequency_cm-1": 1310, "symmetry": "Au (∥ b)", "relative_intensity": 2, "raman_active": false, "kinetic_energy": "O 56%, P 44%", "motion": "stretches P–O"}]}, "ground_state": {"method": "r²SCAN+U", "program": "dft", "energy_above_hull_meV_per_atom": 0, "magnetic_order": "ferromagnetic", "kind_of_order_is_decided_in_this_method": false}, "notes_on_the_results": {"notes": ["The second strongest line, at 1024 cm⁻¹, is 95% as strong as the strongest, so a small error could make them change places.", "The Born charges, as means over directions and each element's atoms, are 1.08 for Li, 4.25 for Ce, 3.68 for P and −1.67 for O. A line's dipole needn't follow from the mean Born charges, since their principal values run from −3.43 to −0.90 for O.", "The remaining notes are on the crystal's structure and ground state.", "The magnetic order is undecided, since the lowest states are too close to rank with confidence."]}, "run_times": {"this_property": ["r²SCAN+U finite-difference Γ-point phonons with their ground state (36 atoms, 36 k-points, spin-polarised): 2.8 h on 16 vCPUs (Intel Xeon).", "r²SCAN+U single point with Berry-phase polarisation, 55 runs (36 atoms, 4×4×4 k-mesh, spin-polarised): 2.5 to 9.4 min each on 16 vCPUs, summing to 5.2 h.", "HSE06 single point (36 atoms, 16 k-points, spin-polarised): 7.8 min on 16 vCPUs (Intel Xeon).", "HSE06 DFPT permittivity and Born charges with their ground state (36 atoms, 16 k-points, spin-polarised): 41 min on 32 vCPUs (Intel Xeon).", "Together these used 153 vCPU-hours."]}}